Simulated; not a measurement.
{"formula": "K", "space_group": "Im-3m", "property": "Bader charges", "method": {"name": "r²SCAN, with Bader's analysis of the density", "program": "our DFT code", "known_error": "In our tests on over 100 crystals, our DFT code's and VASP's mean charges of an element differed by 0.01 e in the median, and by about 0.3 e at most, in perchlorates, where our DFT code's match a calculation with all the electrons."}, "notes": ["A Bader charge is not an oxidation state: in a salt it's usually smaller, and in an alloy it also counts how the atoms share the space.", "Our own script averages the atoms' charges, and gives any maximum of the density on a bond between two like atoms of a non-metal or metalloid to those atoms.", "Electrons between the atoms, as in an electride, count as an atom's unless the density has a maximum there."], "caution": "Some of these results are doubtful; see the notes after them.", "values": {"mean_charges_e": {"K": null}, "mean_basin_volumes_Å3": {"K": 65.2}, "electrons_outside_the_atoms_per_formula_unit": null}, "structure": {"cell": {"a": 5.346}, "sites": [["K", "2a", 0, 0, 0]], "relaxed_in": "r²SCAN", "starting_structure": "a measured one from the Crystallography Open Database"}, "ground_state": {"method": "r²SCAN", "program": "our DFT code", "energy_above_hull_meV_per_atom": 0, "magnetic_order": "none"}, "notes_on_the_results": {"notes": ["The density has maxima away from the nuclei, whose 0.18 electrons per formula unit belong to no atom.", "Some are so faint that a small change of the density could remove them. K has +0.18 e with them and about +0.00 without, so its charge is not settled.", "The basins leave out 15% of the cell, where the density is under 0.001 electrons per bohr³ or belongs to no atom.", "The remaining notes are on the crystal's structure and ground state.", "Its volume ends 6% larger than in the measured structure from which it began, which is beyond the usual error."]}, "run_times": {"this_property": ["Our DFT code, r²SCAN single point with Bader charges (1 atom, 14×14×14 k-mesh): 4 s on 4 vCPUs (AMD EPYC)."]}}